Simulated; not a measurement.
{"material": "amorphous SiO₂/largely crystalline HfO₂ with an oxide layer of 75% Sr and 25% Mg", "family": "dipole layers between amorphous silica and largely crystalline hafnia", "design": {"dopant": "Mg", "codopant": "Sr", "share": 75}, "added_cations_1e14_per_cm2": {"Mg": 1.81, "Sr": 5.44}, "method": "Learned potentials made this structure. NEP89 quenched the two films, and PET-MAD relaxed them, and then, with every mass set to 25 u, melted the middle of the stack at 5000 K, held it at 3200 K for 4.5 ps, cooled it to 1400 K in 9 ps and then to 100 K, and relaxed it. r²SCAN at 500 eV (PAW, Γ point, dipole correction) then relaxed it for up to 12 steps, towards 0.12 eV/Å. Atoms tagged 0 stayed where the potentials put them, and those tagged 2 moved as one body. The undoped stacks' and crystalline oxides' values were calculated beforehand in the DFT code, with the same PAW files. A threshold shift is the vacuum step of a blank, which is the same stack with a layer of HfO₂, less this stack's.", "check_against_measurements": "This method missed its check: for six elements, differences between mean shifts were 0.32 V off, where 0.25 was allowed and predicting no change gives 0.44. That supports a large change's direction, and not its size. The other quantities are unchecked. Measured with Sr alone, in other stacks: the most negative of five caps of unknown dose (Kirsch et al., Applied Physics Letters, 2008), whose shifts were 0.25 to 0.6 V in size (Sivasubramani et al., VLSI Symposium 2007).", "limits": "There is no silicon channel, gate metal or fixed charge, and the layer was put at the interface by hand. The potentials have no explicit long-range electrostatics. PET-MAD's energies favour large dipoles more than r²SCAN's do, so it probably exaggerates differences between layers. The slab's free faces can set its gap. The melt's height is fixed by an assumed volume for each oxide, which the added thickness mostly repeats.", "note": "This is one small glass. Its step scatters from glass to glass by 0.6 to 1.2 V, depending on the layer, so only the mean of many is a prediction. A state's shares are as the DFT code divides it among the atoms, and another division would give other shares.", "zero_of_the_shifts": "The blank only adds HfO₂ to HfO₂, which should shift nothing, yet its vacuum step lies 0.26 ± 0.05 V from that of the stack with no layer, for an unknown cause. So the zero of these shifts is unsure by about that much, and those from the blank were mostly more negative than the measured ones.", "threshold_shift_of_all_cells_V": {"mean": -1.016, "standard_error": 0.078, "cells": 127, "mean_from_the_stack_with_no_layer": -0.744}, "r2SCAN": {"vacuum_step_hafnia_less_silica_eV": -0.752, "slab_gap_eV": 4.501, "highest_filled_state_shares": {"O": 0.95, "Si": 0.02, "Hf": 0.01, "Sr": 0.01, "Mg": 0.0}, "lowest_empty_state_shares": {"O": 0.49, "Si": 0.05, "Hf": 0.38, "Sr": 0.07, "Mg": 0.02}, "threshold_shift_V": -0.515, "largest_force_left_eV_per_angstrom": 0.409, "dopants": {"Mg": {"effective_coordination_number": 3.89, "oxygen_bond_angstrom": 1.972, "share_of_its_oxygens_on_Si": 0.62, "share_of_its_oxygens_on_Hf": 0.62}, "Sr": {"effective_coordination_number": 5.11, "oxygen_bond_angstrom": 2.557, "share_of_its_oxygens_on_Si": 0.86, "share_of_its_oxygens_on_Hf": 0.27}}, "Si_O_Si_bridges": 40, "oxygens_on_one_Si": 16, "O_O_bonds": 0}, "structure_from_the_learned_potentials": {"cell_angstrom": [10.5, 10.5, 29.0], "elements": "O O Si O O O O O O Si Si O Si Si Si O O O Si O O O Si O O O Si Si O O Si O O O Si O Si O O Si O O O O O Si O Si O Si Si O O Si Si Si O O O O O Si O O O O Si Si O O O O Hf O O Hf Hf O O Hf O O O Hf O O O O O O O O O Hf O O O Hf Hf O O Hf O Hf O O Hf O Hf O Hf O O O Hf O Hf Hf O O O O O Hf Hf O Hf Hf Hf Hf O O O O O O Hf O O O O Hf O O Sr O O Mg Sr O Sr O Sr Sr Mg O O O Sr O", "tags": "0111101110000010111110111110000101101110001000100110001101101110110101012112212111112221121122221122211112222121211112222211211211111122112222221111111111111111", "positions_angstrom": [[4.499, 5.243, 8.135], [1.859, 2.656, 9.934], [7.717, 5.855, 10.093], [8.456, 7.05, 10.898], [1.626, 0.28, 16.246], [5.368, 9.921, 7.965], [0.71, 1.178, 11.883], [7.75, 7.756, 13.286], [1.532, 9.26, 11.486], [0.792, 3.009, 8.786], [7.914, 2.068, 6.511], [8.447, 5.785, 8.644], [2.76, 0.124, 5.771], [0.438, 2.083, 6.001], [0.405, 10.09, 12.285], [2.792, 8.955, 5.357], [2.868, 3.169, 12.208], [0.602, 9.972, 13.928], [4.155, 8.256, 15.488], [4.842, 4.758, 13.019], [9.416, 10.45, 15.871], [0.823, 3.657, 5.616], [3.113, 9.671, 11.25], [6.095, 0.994, 9.995], [7.386, 10.331, 17.934], [10.342, 7.093, 12.828], [2.091, 1.932, 11.384], [3.788, 9.513, 8.158], [1.086, 4.467, 8.067], [6.609, 2.054, 5.506], [2.963, 7.455, 6.188], [4.661, 3.924, 10.358], [4.731, 3.863, 5.881], [6.782, 0.91, 15.002], [4.592, 5.445, 9.744], [4.02, 1.155, 5.352], [4.473, 3.637, 11.94], [2.732, 8.455, 16.252], [5.681, 2.574, 12.205], [8.201, 5.135, 7.188], [9.337, 1.757, 5.758], [6.716, 5.608, 6.618], [10.005, 3.759, 12.096], [8.079, 3.522, 7.215], [2.84, 0.066, 7.39], [6.01, 0.874, 8.381], [7.854, 4.387, 10.764], [5.057, 2.26, 6.039], [9.622, 5.495, 6.417], [9.023, 3.227, 10.986], [5.424, 0.492, 14.154], [3.342, 8.028, 7.665], [1.396, 0.926, 5.311], [5.08, 5.308, 6.606], [0.508, 3.539, 15.338], [9.01, 7.804, 12.271], [7.493, 1.018, 7.702], [3.999, 8.953, 12.293], [3.511, 6.214, 10.605], [1.676, 6.366, 6.205], [6.105, 6.161, 10.039], [6.53, 1.367, 11.508], [9.831, 3.012, 9.559], [4.261, 6.503, 5.808], [3.488, 9.445, 9.707], [6.145, 0.245, 12.641], [0.707, 5.04, 6.554], [0.351, 0.456, 15.249], [0.707, 1.94, 7.583], [4.229, 1.49, 14.495], [5.08, 1.998, 7.651], [8.077, 1.925, 11.487], [9.105, 4.724, 22.15], [9.221, 7.529, 19.851], [7.537, 7.827, 17.985], [3.853, 2.138, 23.256], [7.353, 2.138, 23.258], [5.663, 10.254, 20.013], [5.602, 6.087, 23.631], [1.944, 9.248, 17.983], [2.136, 10.254, 19.93], [5.493, 7.486, 19.55], [5.295, 7.985, 16.626], [9.155, 8.992, 18.491], [0.349, 8.861, 21.874], [9.106, 3.282, 23.68], [3.853, 8.86, 21.871], [3.85, 4.967, 17.963], [7.398, 4.997, 18.042], [3.857, 6.138, 21.672], [7.539, 2.463, 17.808], [1.023, 4.808, 14.454], [7.348, 8.859, 21.873], [9.098, 9.973, 22.158], [7.351, 6.14, 21.672], [9.099, 0.838, 23.63], [2.123, 5.037, 20.009], [0.471, 6.445, 19.446], [5.601, 9.976, 22.161], [7.358, 3.61, 21.864], [2.102, 3.28, 23.674], [0.364, 1.236, 19.647], [5.623, 2.264, 19.557], [5.699, 3.733, 18.003], [9.146, 5.038, 19.934], [0.354, 6.141, 21.671], [5.606, 4.726, 22.149], [5.602, 0.842, 23.637], [0.35, 7.383, 23.261], [5.728, 3.805, 16.067], [3.852, 7.384, 23.26], [0.252, 7.874, 17.765], [9.097, 8.528, 23.685], [5.637, 4.995, 19.965], [9.185, 3.783, 18.22], [0.218, 10.316, 18.278], [7.412, 6.339, 19.516], [0.352, 2.137, 23.254], [2.101, 6.084, 23.627], [3.856, 3.608, 21.862], [2.102, 0.838, 23.627], [0.349, 0.89, 21.671], [3.856, 7.023, 14.512], [7.367, 1.214, 19.578], [7.348, 7.384, 23.262], [3.946, 10.07, 18.05], [2.103, 3.654, 18.308], [2.101, 9.972, 22.156], [5.751, 9.011, 18.32], [3.887, 6.192, 19.582], [2.358, 7.522, 19.172], [8.976, 10.259, 20.072], [2.188, 2.291, 19.829], [3.768, 2.33, 17.816], [3.859, 0.89, 21.673], [2.101, 8.527, 23.683], [3.881, 1.07, 19.513], [0.462, 5.082, 18.023], [7.349, 0.89, 21.674], [0.354, 3.61, 21.86], [5.598, 8.531, 23.689], [2.105, 4.724, 22.149], [9.102, 6.086, 23.629], [5.604, 3.284, 23.675], [3.716, 4.707, 15.15], [9.456, 9.407, 11.955], [3.224, 0.812, 11.368], [7.969, 1.127, 16.481], [5.29, 7.148, 12.366], [9.532, 3.749, 16.068], [1.024, 7.269, 14.902], [0.353, 2.559, 18.128], [7.432, 8.857, 15.254], [1.249, 5.337, 11.872], [3.096, 1.565, 16.065], [9.062, 2.328, 19.813], [5.005, 9.477, 14.713], [0.319, 2.004, 14.703], [7.159, 3.473, 14.211], [1.929, 3.303, 16.231]]}, "structure_after_r2SCAN": {"cell_angstrom": [10.5, 10.5, 29.0], "elements": "O O Si O O O O O O Si Si O Si Si Si O O O Si O O O Si O O O Si Si O O Si O O O Si O Si O O Si O O O O O Si O Si O Si Si O O Si Si Si O O O O O Si O O O O Si Si O O O O Hf O O Hf Hf O O Hf O O O Hf O O O O O O O O O Hf O O O Hf Hf O O Hf O Hf O O Hf O Hf O Hf O O O Hf O Hf Hf O O O O O Hf Hf O Hf Hf Hf Hf O O O O O O Hf O O O O Hf O O Sr O O Mg Sr O Sr O Sr Sr Mg O O O Sr O", "tags": "0111101110000010111110111110000101101110001000100110001101101110110101012112212111112221121122221122211112222121211112222211211211111122112222221111111111111111", "positions_angstrom": [[4.499, 5.243, 8.135], [1.934, 2.672, 9.878], [7.744, 5.958, 10.08], [8.525, 7.177, 10.816], [2.289, 0.47, 15.932], [5.368, 9.921, 7.965], [0.755, 1.38, 11.814], [7.937, 7.645, 13.258], [1.321, 9.476, 11.15], [0.792, 3.009, 8.786], [7.914, 2.068, 6.511], [8.447, 5.785, 8.644], [2.76, 0.124, 5.771], [0.438, 2.083, 6.001], [0.39, 10.299, 12.188], [2.792, 8.955, 5.357], [3.075, 3.184, 12.11], [0.893, 10.191, 13.766], [4.872, 8.438, 15.47], [5.082, 4.942, 12.807], [10.057, 10.726, 15.91], [0.823, 3.657, 5.616], [2.949, 9.641, 11.198], [6.101, 1.017, 9.974], [8.098, 10.816, 17.793], [10.563, 7.224, 12.632], [2.226, 1.982, 11.337], [3.788, 9.513, 8.158], [1.086, 4.467, 8.067], [6.609, 2.054, 5.506], [2.963, 7.455, 6.188], [4.804, 3.972, 10.276], [4.731, 3.863, 5.881], [7.429, 0.989, 14.8], [4.648, 5.498, 9.725], [4.02, 1.155, 5.352], [4.665, 3.722, 11.866], [3.427, 8.68, 16.131], [5.876, 2.669, 12.13], [8.201, 5.135, 7.188], [9.337, 1.757, 5.758], [6.716, 5.608, 6.618], [9.864, 3.882, 12.239], [8.079, 3.522, 7.215], [2.84, 0.066, 7.39], [6.01, 0.874, 8.381], [7.876, 4.506, 10.801], [5.057, 2.26, 6.039], [9.622, 5.495, 6.417], [9.053, 3.34, 10.991], [5.993, 0.648, 14.111], [3.342, 8.028, 7.665], [1.396, 0.926, 5.311], [5.08, 5.308, 6.606], [1.177, 3.842, 15.146], [9.152, 7.854, 12.211], [7.493, 1.018, 7.702], [3.461, 8.73, 12.39], [3.544, 6.24, 10.576], [1.676, 6.366, 6.205], [6.141, 6.28, 9.997], [6.662, 1.449, 11.423], [9.898, 3.142, 9.61], [4.261, 6.503, 5.808], [3.59, 9.386, 9.743], [6.389, 0.286, 12.51], [0.707, 5.04, 6.554], [0.919, 0.715, 15.12], [0.707, 1.94, 7.583], [4.854, 1.682, 14.481], [5.08, 1.998, 7.651], [8.204, 1.964, 11.312], [9.928, 5.228, 21.954], [9.985, 8.04, 19.639], [8.322, 8.324, 17.762], [4.676, 2.641, 23.06], [8.176, 2.642, 23.062], [6.428, 10.747, 19.834], [6.425, 6.59, 23.435], [2.727, 9.622, 17.821], [2.972, 10.717, 19.758], [6.321, 7.967, 19.42], [6.016, 8.283, 16.598], [9.952, 9.522, 18.243], [1.172, 9.365, 21.678], [9.929, 3.786, 23.484], [4.676, 9.364, 21.675], [4.657, 5.385, 17.763], [8.203, 5.489, 17.842], [4.68, 6.642, 21.476], [8.331, 2.918, 17.598], [1.662, 5.023, 14.135], [8.17, 9.363, 21.677], [9.92, 10.477, 21.961], [8.174, 6.644, 21.476], [9.921, 1.342, 23.434], [2.951, 5.501, 19.816], [1.242, 6.92, 19.249], [6.424, 10.48, 21.964], [8.18, 4.114, 21.668], [2.925, 3.784, 23.478], [1.142, 1.71, 19.467], [6.393, 2.75, 19.305], [6.547, 4.223, 17.79], [9.961, 5.543, 19.736], [1.176, 6.645, 21.475], [6.428, 5.23, 21.953], [6.425, 1.345, 23.44], [1.173, 7.887, 23.064], [6.54, 4.21, 15.843], [4.674, 7.888, 23.064], [1.038, 8.335, 17.658], [9.92, 9.032, 23.489], [6.455, 5.473, 19.763], [9.98, 4.249, 18.02], [1.076, 10.789, 18.113], [8.232, 6.852, 19.319], [1.174, 2.641, 23.058], [2.924, 6.588, 23.431], [4.678, 4.112, 21.666], [2.924, 1.342, 23.431], [1.172, 1.393, 21.475], [4.622, 7.186, 14.505], [8.148, 1.708, 19.383], [8.171, 7.888, 23.065], [4.718, 10.515, 17.81], [2.879, 4.1, 18.147], [2.924, 10.476, 21.959], [6.52, 9.484, 18.18], [4.708, 6.636, 19.382], [3.181, 7.97, 19.015], [9.785, 10.763, 19.852], [2.973, 2.77, 19.681], [4.446, 2.737, 17.607], [4.682, 1.393, 21.477], [2.924, 9.031, 23.487], [4.647, 1.535, 19.309], [1.266, 5.536, 17.844], [8.172, 1.394, 21.478], [1.176, 4.114, 21.664], [6.421, 9.035, 23.493], [2.928, 5.228, 21.953], [9.924, 6.59, 23.433], [6.427, 3.788, 23.479], [4.391, 4.912, 15.082], [9.438, 9.542, 12.088], [3.251, 0.754, 11.38], [8.57, 1.52, 16.25], [5.47, 7.464, 12.25], [10.273, 4.168, 15.922], [2.075, 7.796, 14.161], [1.139, 3.019, 17.971], [8.126, 8.991, 15.153], [1.338, 5.329, 11.733], [3.697, 1.832, 15.981], [9.835, 2.826, 19.627], [5.59, 9.604, 14.543], [0.874, 2.268, 14.597], [7.758, 4.092, 13.8], [2.583, 3.612, 16.03]]}, "run_times": ["melt and quench of 2 cells with the learned potential PET-MAD, 64 runs (160 atoms): 2,063 to 6,401 s each on 4 vCPUs (AMD EPYC, Intel Xeon).", "r²SCAN relaxation, 127 runs (160 atoms): 87 to 799 s each on 16 vCPUs (AMD EPYC, Intel Xeon).", "HSE06 single point, 4 runs (160 atoms): 402 to 529 s each on 16 vCPUs (AMD EPYC)."]}